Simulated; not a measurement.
{"formula": "Ag2TaSbO6", "space_group": "Fm-3m", "property": "band gap", "method": {"name": "HSE06, without phonons or spin–orbit coupling, but for the values that name the coupling", "program": "dft", "known_error": "In our tests on 25 oxides of early transition metals to which it gave 2 to 4 eV, HSE06 missed the measured gap, mostly an edge of absorption, by 0.4 eV on average, and was usually too wide."}, "notes": ["The change that spin–orbit coupling makes to the gap is from HSE06 made self-consistent with it."], "values": {"band_gap_eV": 3.48, "gap_type": "indirect", "valence_top_at": "X", "conduction_bottom_at": "Γ", "least_direct_gap_eV": 3.85, "least_direct_gap_at": "Γ", "band_gap_with_spin_orbit_eV": 3.46, "least_direct_gap_with_spin_orbit_eV": 3.85}, "structure": {"cell": {"a": 7.876}, "sites": [["Ag", "8c", 0.25, 0.25, 0.25], ["Ta", "4a", 0, 0, 0], ["Sb", "4b", 0.5, 0.5, 0.5], ["O", "24e", 0.2506, 0, 0]], "relaxed_in": "r²SCAN", "starting_structure": "a calculated one from the Alexandria database"}, "ground_state": {"method": "r²SCAN", "program": "dft", "energy_above_hull_meV_per_atom": 52, "band_gap_eV": 2.36, "band_gap_with_spin_orbit_eV": 2.33, "magnetic_order": "none"}, "run_times": {"this_property": ["HSE06 single point with band energies, 2 runs (10 atoms, bands at 1 k-point): 9 s (3×3×3 k-mesh) and 11 s (4×4×4 k-mesh) on 16 vCPUs (AMD EPYC).", "HSE06+SOC single point with band energies (10 atoms, 3×3×3 k-mesh, bands at 1 k-point): 29 s on 16 vCPUs (AMD EPYC).", "Together these used 13 vCPU-minutes."]}}